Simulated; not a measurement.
{"formula": "Na2BiGaBr6", "space_group": "R3", "property": "refractive index and optical absorption", "method": {"name": "r²SCAN with spin–orbit coupling, by independent particles, with the shift that would give HSE06's gap without the coupling, and without excitons, local fields or phonons", "program": "dft", "known_error": "In our tests it missed 15 measured gaps of compounds of Tl, Pb or Bi by 0.4 eV on average, mostly too low, and eight refractive indices were 4% too high."}, "notes": ["Each transition is smeared by 0.1 eV, which limits how well an onset is placed.", "The remaining notes are on the crystal's structure and ground state.", "Without spin–orbit coupling, the gap in r²SCAN+rVV10 of a compound of Pb, Bi or Po can be far wider than the real one, as it is in PbTe and Bi₂Te₃.", "With spin–orbit coupling a gap in r²SCAN+rVV10 is usually too narrow, so it needn't be nearer the real one than the gap without."], "caution": "Some of these results are doubtful; see the notes after them.", "structure": {"cell": {"a": 7.368, "c": 20.216}, "sites": [["Na", "3a", 0, 0, 0], ["Na", "3a", 0, 0, 0.4896], ["Bi", "3a", 0, 0, 0.681], ["Ga", "3a", 0, 0, 0.1907], ["Br", "9b", 0.0192, 0.7074, 0.5914], ["Br", "9b", 0.019, 0.3411, 0.7557]], "relaxed_in": "r²SCAN+rVV10", "starting_structure": "a calculated one from the Alexandria database"}, "values": {"refractive_index_at_long_wavelengths": 2.19, "electronic_permittivity": 4.77, "refractive_index_at_589_nm": 2.52, "refractive_index_at_589_nm_by_polarisation": {"across c": 2.51, "along c": 2.54}, "birefringence_at_long_wavelengths": 0.014, "birefringence_at_589_nm": 0.037, "abbe_number": null, "onset_of_direct_absorption_at_1_per_μm_eV": 1.81, "onset_above_band_gap_eV": 0.06, "onset_of_direct_absorption_at_10_per_μm_eV": 2.37, "direct_absorption_at_589_nm_per_μm": 3.3, "efficiency_of_an_ideal_solar_cell_0.5_μm_thick_by_direct_absorption_percent": 24.7}, "ground_state": {"method": "r²SCAN+rVV10", "program": "dft", "energy_above_hull_meV_per_atom": 88, "magnetic_order": "none"}, "notes_on_the_results": {"notes": ["Every transition is moved up by 0.36 eV, which without the coupling would make the least direct gap 2.81 eV, as in HSE06. The coupling narrows r²SCAN's least direct gap by 1.04 eV, to 1.41 eV, which the shift makes 1.77 eV. It narrows r²SCAN's band gap by 1.01 eV, and the same change turns the 2.76 eV in HSE06 into 1.75 eV.", "The polarisations' onsets lie close together: their spread, from where one reaches 1 per μm to where all do, is 0.03 eV.", "Up to 9 eV, the mean ε₂, smoothed by 0.1 eV, has peaks of 3.2 at 2.6 eV, 3.5 at 3.5 eV, 5.2 at 4.2 eV and 6.1 at 5.8 eV.", "Light of 589 nm lies above the direct gap, so the index there is the real part of a complex one, which we haven't tested and which can change fast with the wavelength. The mean index rises by 0.0050 from 656 to 486 nm, for an Abbe number of 302.8, which doesn't count, since the crystal absorbs at or near those wavelengths.", "Sunlight (AM1.5G) offers 21.0 mA/cm² above the band gap of 1.75 eV, of which a film 500 nm thick on a mirror, with no reflection at its front, absorbs 18.5. With only the radiative loss of a perfect absorber with that gap, a film's efficiency would be 24.7%.", "Without the coupling, by the same functional and shift, absorption would reach 1 per μm at 2.81 eV, which is 0.05 eV above its band gap of 2.76 eV; the spread between polarisations would be 0.10 eV; the index at 589 nm would be 2.27; the Abbe number would be 7.7; a film's efficiency would be 6.6%."]}, "run_times": {"this_property": ["r²SCAN single point, 2 runs (10 atoms): 7 s (3×3×3 k-mesh) and 19 s (5×5×5 k-mesh) on 4 vCPUs.", "r²SCAN single point with band energies, 2 runs (10 atoms, 3×3×3 k-mesh): 20 s (bands at 26 k-points) and 22 s (bands at 51 k-points) on 4 vCPUs.", "HSE06 single point with band energies (10 atoms, 3×3×3 k-mesh, bands at 1 k-point): 14 s on 16 vCPUs (Intel Xeon).", "r²SCAN+SOC single point with band energies (10 atoms, 3×3×3 k-mesh, with a search for the band edges over many further k-points): 9 s on 16 vCPUs (Intel Xeon).", "r²SCAN+SOC single point with independent-particle optics (10 atoms, 4×4×4 k-mesh, 12×12×12 k-mesh for the optics, 200 bands): 7.8 min on 16 vCPUs (Intel Xeon).", "r²SCAN single point with independent-particle optics (10 atoms, 4×4×4 k-mesh, 12×12×12 k-mesh for the optics, 100 bands): 77 s on 16 vCPUs (Intel Xeon).", "r²SCAN single point with independent-particle optics (10 atoms, 4×4×4 k-mesh, 100 bands, k·p interpolation between the k-points): 46 s on 4 vCPUs (Intel Xeon).", "Together these used 2.7 vCPU-hours."]}}